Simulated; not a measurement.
{"material": "amorphous HfAl₂O₅", "defect": "P in place of O", "method": "These results are calculated by density functional theory, in the hybrid HSE06 unless a key names another functional. The film is modelled by 6 periodic cells, with no surface, which were chosen from 8 for a low energy and a wide gap. First the learned potential PET-MAD-S 1.6 quenched them from the melt at about 70 K/ps, with springs to keep hot anions from pairing. r²SCAN then aged each by keeping whichever of over 100 local disturbances lowered it, and r²SCAN+rVV10 relaxed it to zero stress. Plain r²SCAN then relaxed its atoms once more. Each site is a random O atom of a cell. The film only relaxes about the defect, and isn't melted or annealed with it, so an impurity that was there during growth may be bonded otherwise. Our plane-wave PAW DFT code relaxed each charge at fixed volume and spin, first in r²SCAN (500 eV) from distorted starts and from the neighbouring charges' structures, and then in HSE06 (450 eV) from the best of those, at the k-point (¼, ¼, ¼), with Γ too for the band edges. Spin–orbit coupling and zero-point motion are left out. Charged cells have Kumagai and Oba's correction, and vertical levels that of Gake et al., both in our own code, with the film's dielectric constants from perturbation theory in r²SCAN, at Γ in one to three of its cells.", "known_error": "In our tests, mostly on vacancies, H and main-group guests in oxides and nitrides, a site's thermodynamic level in HSE06 moved by 0.05 eV in VASP at the same structures (root mean square), by 0.2 in a cell four times as large, and by 0.2 with 60% more starts, which moved a mean of six sites by 0.1. Most hardly moved, and a few by 1 eV or more. Those starts moved HSE06's vertical levels by 0.4 eV, and formation energies in both HSE06 and r²SCAN by 0.2, apart from two sites in Si₃N₄. Where we compared them, HSE06's gaps of such cells lay from about 1.5 eV under measured ones (SiO₂ and AlN) to about 1 over (Nb₂O₅), so whether a level near an edge is in a real film's gap isn't settled.", "check_against_measurements": "In HSE06, eleven vertical levels in amorphous oxides were 0.9 eV from measured absorption, photoemission and detrapping energies (root mean square), which misses our bar of 0.6, though an absorption also has the attraction that these leave out. The error in a change was 1.2 eV, against 2.1 for predicting none. HSE06's thermodynamic levels in two silicate glasses failed against redox potentials in melts: under 80% of pairs were in order, and changes were worse than predicting none. A melt compensates each charge and these cells don't, and the errors follow the defect's charge, by about 1 eV for each unit.", "definitions": "A level is the Fermi level at which two relaxed charges are equal in energy, whatever barrier lies between them. A vertical level keeps the atoms of its first charge, and has no attraction between electron and hole. Each method's edges are its own highest filled and lowest empty levels of the same cell with nothing added. They can be tail states, and they and the film's own traps can lie on the miscoordinated atoms that a fast quench leaves. U is the level at which a charge gains an electron less that at which it loses one. It is given only at sites where every carrier is on or beside the defect, so its mean needn't be the difference of the mean levels. A carrier counts as spread if under about half of it lies in a sphere of 15 atoms' volume. So small a cell can't hold a shallow, hydrogen-like state. A state with no unpaired electron is spin-restricted. Each method has its own state of each charge, which is the lowest that it found, except that one with a spread carrier has to be 0.7 eV lower to count, and one with a carrier trapped elsewhere 0.5 eV. Charges that weren't tried can be lower, as the film itself can trap further carriers. A bond is any contact within 0.45 Å of the covalent radii's sum that no third atom bridges at over 80°. Formation energies have the Fermi level at the method's own valence edge, and exchange atoms with black P and O₂ molecules. They leave out what the glass itself gained, where undoing the defect shows a gain. An atom's spin or share is that in its Voronoi cell.", "charges_tried": ["+1", "0", "−1"], "site": "4 of 6", "place_angstrom": [2.5, 0.6, 10.35], "bonds_of_the_O_that_was_there_in_r2scan": "Al at 1.84, Al at 1.99, Hf at 2.20, Hf at 2.23 Å", "the_host_cells_atoms_by_number_of_bonds_in_r2scan": {"Al": {"4": 11, "5": 14, "6": 3}, "Hf": {"5": 1, "6": 5, "7": 7, "8": 1}, "O": {"3": 56, "4": 14}}, "structure_before_relaxing_made_from_the_r2scan_host": {"lattice_angstrom": [[10.934, -0.14, -0.253], [-0.141, 10.723, 0.307], [-0.256, 0.307, 10.741]], "positions_angstrom": {"Al1": [0.9, 2.64, 5.91], "Al2": [6.84, 1.38, 4.79], "Al3": [3.0, 7.56, 7.32], "Al4": [10.13, 5.94, 3.9], "Al5": [8.46, 6.09, 8.1], "Al6": [3.9, 10.09, 0.85], "Al7": [1.89, 6.0, 2.63], "Al8": [7.35, 5.9, 5.12], "Al9": [3.39, 3.3, 1.44], "Al10": [8.33, 7.01, 1.86], "Al11": [2.04, 9.38, 3.43], "Al12": [5.08, 3.22, 9.23], "Al13": [4.95, 5.26, 10.71], "Al14": [5.94, 6.22, 2.27], "Al15": [8.97, 0.22, 1.01], "Al16": [9.82, 8.04, 5.86], "Al17": [10.55, 1.04, 7.69], "Al18": [1.89, 9.73, 9.58], "Al19": [10.2, 8.96, 8.16], "Al20": [4.28, 7.53, 0.59], "Al21": [4.8, 0.83, 2.6], "Al22": [3.01, 4.69, 5.43], "Al23": [5.06, 3.91, 3.64], "Al24": [5.84, 6.25, 7.98], "Al25": [6.7, 0.94, -0.03], "Al26": [0.56, 5.75, 6.93], "Al27": [4.24, 2.04, 6.36], "Al28": [8.37, 3.32, 3.87], "Hf29": [4.0, 7.22, 4.4], "Hf30": [5.2, 9.39, 6.72], "Hf31": [0.33, 3.38, 2.32], "Hf32": [2.12, 2.41, 9.11], "Hf33": [7.44, 0.82, 7.65], "Hf34": [1.56, 6.05, 10.22], "Hf35": [10.25, 0.5, 3.95], "Hf36": [8.27, 3.82, 0.59], "Hf37": [10.69, 8.16, 0.79], "Hf38": [6.69, 8.68, 10.14], "Hf39": [0.94, 0.61, 0.81], "Hf40": [10.09, 3.58, 8.93], "Hf41": [7.44, 9.19, 4.22], "Hf42": [1.86, 10.45, 6.56], "O43": [3.47, 10.21, 2.67], "O44": [1.66, 6.58, 8.1], "O45": [9.22, 10.41, 8.23], "O46": [0.13, 1.85, 9.86], "O47": [1.21, 11.11, 8.51], "O48": [4.93, 4.64, 1.82], "O49": [6.63, 3.05, 3.89], "O50": [6.11, 0.31, 3.58], "O51": [8.25, 7.4, 5.01], "O52": [1.39, 4.44, 6.02], "O53": [7.1, 5.65, 6.84], "O54": [1.16, 10.37, 4.58], "O55": [1.91, 2.19, 1.54], "O56": [6.97, 10.4, 6.09], "O57": [7.01, 7.81, 2.64], "O58": [2.44, 1.8, 5.98], "O59": [3.19, 5.27, 3.77], "O60": [5.22, 0.73, 0.87], "O61": [6.11, 3.84, 10.69], "O62": [9.22, 3.45, 2.39], "O63": [10.06, 10.07, 0.39], "O64": [6.19, 1.78, 9.06], "O65": [8.75, 7.68, 0.3], "O66": [9.27, 7.61, 7.56], "O67": [0.29, 8.8, 9.83], "O68": [1.02, 6.71, 1.07], "O69": [3.43, 6.35, 10.47], "O70": [-0.01, 1.0, 6.14], "O71": [8.74, 4.92, 4.53], "O72": [2.76, 9.15, 8.17], "O73": [6.19, 1.91, 6.39], "O74": [0.29, 9.06, 6.97], "O75": [4.41, 7.23, 2.35], "O76": [7.53, 10.19, 0.2], "O77": [0.53, 2.8, 7.7], "O78": [6.3, 9.81, 8.47], "O79": [4.18, 0.24, 6.24], "O80": [8.42, 4.79, 9.39], "O81": [3.49, 6.19, 6.14], "O82": [5.21, 9.02, 0.2], "O83": [3.61, 3.36, 10.44], "O84": [7.11, 7.07, 8.9], "O85": [5.04, 4.98, 8.83], "O86": [10.49, 1.15, 1.88], "O87": [10.36, 3.62, 0.23], "O88": [-0.1, 6.77, 5.61], "O89": [3.15, 8.67, 5.77], "O90": [0.32, 2.59, 4.22], "O91": [8.98, 2.14, 7.96], "O92": [8.61, 1.71, 4.59], "O93": [10.08, 5.15, 7.61], "O94": [7.62, 5.42, 1.79], "O95": [0.99, 9.52, 2.05], "O96": [8.11, 1.76, 0.65], "O97": [5.64, 8.34, 5.02], "O98": [4.2, 2.47, 2.83], "O99": [4.32, 3.54, 5.32], "O100": [2.15, 4.62, 1.44], "O101": [9.31, 9.54, 5.07], "O102": [4.77, 7.62, 7.74], "O103": [9.88, 7.18, 2.62], "O104": [5.92, 6.62, 0.36], "O105": [5.86, 5.68, 4.08], "O106": [2.15, 7.62, 3.52], "O107": [1.23, 4.25, 9.55], "O108": [3.85, 2.57, 8.04], "O109": [8.52, 10.3, 2.91], "O110": [0.46, 5.19, 3.32], "O111": [2.63, 8.92, 11.02], "P112": [2.5, 0.6, 10.35]}}, "gap_in_hse06_ev": 5.54, "gap_in_r2scan_ev": 4.41, "levels": [{"charges": "+1/0", "above_valence_edge_in_hse06_ev": 3.25, "below_conduction_edge_in_hse06_ev": 2.29, "above_valence_edge_in_r2scan_ev": 2.29}, {"charges": "0/−1", "above_valence_edge_in_hse06_ev": 2.4, "below_conduction_edge_in_hse06_ev": 3.14, "above_valence_edge_in_r2scan_ev": 1.66}, {"charges": "+1/−1", "above_valence_edge_in_hse06_ev": 2.82, "below_conduction_edge_in_hse06_ev": 2.71, "above_valence_edge_in_r2scan_ev": 1.97}], "vertical_levels": [{"from_charge": "+1", "to_charge": "0", "above_valence_edge_in_hse06_ev": 5.46, "below_conduction_edge_in_hse06_ev": 0.07}, {"from_charge": "0", "to_charge": "+1", "above_valence_edge_in_hse06_ev": 0.61, "below_conduction_edge_in_hse06_ev": 4.93}, {"from_charge": "0", "to_charge": "−1", "above_valence_edge_in_hse06_ev": 3.74, "below_conduction_edge_in_hse06_ev": 1.79}, {"from_charge": "−1", "to_charge": "0", "above_valence_edge_in_hse06_ev": 1.23, "below_conduction_edge_in_hse06_ev": 4.31}], "u_by_charge_in_hse06_ev": {"0": -0.85}, "states_in_hse06": [{"charge": "+1", "unpaired_electrons": 0, "carriers": "on or beside the defect", "lowest_of_the_charges_tried_at_fermi_levels": "below 2.82 eV", "formation_energy_in_r2scan_ev": 5.19, "correction_included_in_hse06_ev": 0.22, "bonds_of_the_added_P": "O at 1.75, Al at 2.38, Hf at 2.49, Hf at 2.65 Å", "new_bonds_between_anions": ["O47–P112 at 1.75 Å"], "unpaired_electrons_tried_in_either_method": [0, 2], "starts": {"HSE06": 1, "r²SCAN": 11}, "largest_force_ev_per_angstrom": 0.031, "relaxed_positions_of_atoms_that_moved_over_0.15_angstrom": {"Al6": [3.9, 10.08, 0.67], "Al12": [5.32, 3.38, 9.14], "Al17": [10.43, 1.07, 7.83], "Al18": [1.75, 9.17, 9.45], "Al21": [4.83, 0.8, 2.45], "Al23": [5.1, 3.82, 3.5], "Hf32": [2.38, 3.21, 8.47], "Hf34": [1.48, 6.13, 10.37], "Hf39": [0.82, 0.73, 0.65], "O43": [3.49, 10.21, 2.51], "O46": [-0.38, 1.85, 9.87], "O47": [1.14, 10.82, 9.03], "O52": [1.57, 4.38, 6.32], "O58": [2.45, 1.87, 6.54], "O60": [5.18, 0.76, 0.7], "O67": [0.15, 8.41, 9.83], "O68": [1.02, 6.77, 1.23], "O70": [0.11, 0.9, 6.27], "O79": [4.14, 0.27, 6.06], "O81": [3.64, 6.14, 6.16], "O83": [3.6, 3.6, 10.28], "O85": [5.15, 5.15, 8.9], "O91": [8.91, 2.19, 7.77], "O98": [4.23, 2.44, 2.63], "O99": [4.22, 3.4, 5.08], "O107": [1.1, 4.42, 9.5], "O108": [4.25, 3.07, 7.76], "P112": [2.51, 0.99, 9.6]}}, {"charge": "0", "unpaired_electrons": 1, "carriers": "on or beside the defect", "formation_energy_in_r2scan_ev": 7.48, "bonds_of_the_added_P": "Al at 2.30, Al at 2.46, Hf at 2.48, Hf at 2.67 Å", "atoms_with_most_spin": [{"atom": "P112", "spin": 0.57}, {"atom": "O47", "spin": 0.15, "from_the_added_atom_angstrom": 2.6, "bonds": "Al at 1.84, Al at 1.91, Al at 2.02, Hf at 2.33 Å"}], "unpaired_electrons_tried_in_either_method": [1], "starts": {"HSE06": 1, "r²SCAN": 12}, "largest_force_ev_per_angstrom": 0.011, "relaxed_positions_of_atoms_that_moved_over_0.15_angstrom": {"Al12": [5.25, 3.36, 9.19], "Al17": [10.41, 1.03, 7.84], "Al18": [1.82, 9.42, 9.57], "Hf32": [2.27, 3.02, 8.55], "Hf34": [1.46, 6.2, 10.26], "Hf39": [0.9, 0.7, 0.65], "O46": [-0.22, 1.88, 9.85], "O47": [0.73, 10.62, 8.7], "O52": [1.47, 4.39, 6.21], "O58": [2.38, 1.89, 6.59], "O67": [0.28, 8.38, 9.85], "O68": [1.03, 6.76, 1.22], "O77": [0.35, 2.8, 7.72], "O79": [4.09, 0.29, 6.09], "O83": [3.64, 3.61, 10.35], "O85": [5.18, 5.13, 8.92], "O99": [4.18, 3.41, 5.15], "O107": [1.11, 4.42, 9.48], "O108": [4.14, 3.06, 7.83], "P112": [2.79, 0.95, 9.81]}}, {"charge": "−1", "unpaired_electrons": 0, "lowest_of_the_charges_tried_at_fermi_levels": "above 2.82 eV", "formation_energy_in_r2scan_ev": 9.14, "correction_included_in_hse06_ev": 0.03, "bonds_of_the_added_P": "Al at 2.21, Al at 2.29, Hf at 2.46, Hf at 2.57 Å", "unpaired_electrons_tried_in_either_method": [0], "starts": {"HSE06": 1, "r²SCAN": 8}, "largest_force_ev_per_angstrom": 0.017, "relaxed_positions_of_atoms_that_moved_over_0.15_angstrom": {"Al6": [4.1, 10.02, 0.94], "Al17": [10.39, 1.02, 7.76], "Al18": [1.86, 9.57, 9.59], "Al19": [10.33, 9.05, 8.1], "Hf32": [2.12, 2.81, 8.65], "Hf34": [1.49, 6.23, 10.19], "Hf39": [1.02, 0.69, 0.63], "Hf42": [1.73, 10.39, 6.61], "O45": [9.07, 10.35, 8.17], "O46": [0.1, 1.95, 9.74], "O47": [0.65, 10.6, 8.54], "O58": [2.31, 1.87, 6.6], "O60": [5.47, 0.63, 1.04], "O63": [10.15, 10.08, 0.27], "O67": [0.32, 8.43, 9.82], "O74": [0.3, 8.94, 6.79], "O76": [7.61, 10.3, 0.0], "O77": [0.25, 2.85, 7.61], "O78": [6.11, 9.82, 8.49], "O79": [4.07, 0.3, 6.09], "O82": [5.34, 8.92, 0.36], "O83": [3.67, 3.65, 10.43], "O85": [5.19, 5.08, 8.92], "O91": [8.86, 2.12, 8.06], "O99": [4.17, 3.41, 5.21], "O107": [1.13, 4.44, 9.43], "O108": [4.0, 3.0, 7.92], "P112": [2.89, 0.85, 9.92]}}]}